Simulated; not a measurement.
{"formula": "Ag2GeTe2S", "space_group": "Cmc2_1", "property": "point defect", "of": {"defect": "Sb on Ge's site"}, "method": {"name": "r²SCAN+rVV10 supercell at one k-point, searched from several starting structures in PBEsol, corrected for its size, and set against HSE06's band edges", "program": "VASP 6.6.1, with our DFT code for the band edges and the permittivity, and pydefect 0.10.1 for the correction"}, "notes": ["Only the nearest neighbours are listed, so longer bonds may be left out.", "The remaining notes are on the crystal's structure and ground state.", "r²SCAN+rVV10 puts Cu's and Ag's filled d levels too high, so such a compound's gap is typically 0.6 to 1.1 eV too narrow, and can close."], "caution": "Some of these results are doubtful; see the notes after them.", "values": {"host_band_gap_eV": 0.68, "stable_charges": null, "transition_levels": [{"charges": "0/-1", "above_valence_band_eV": null, "below_conduction_band_eV": null}], "formation_energy_with_fermi_level_at_valence_band_top_eV": {"0": null, "-1": 0.89}, "formation_energy_with_fermi_level_in_mid_gap_eV": null, "growth_for_these_energies": {"favours_the_defect": "most", "chemical_potentials_from_elements_at_0_K_eV": {"Sb": -0.4, "Ge": -0.14}, "in_equilibrium_with": ["the phases into which the crystal would decompose, in its place", "elemental Te", "solid GeTe from Alexandria", "solid GeSbTe₃ (structure by analogy)"]}}, "structure": {"cell": {"a": 13.102, "b": 7.352, "c": 6.824}, "sites": [["Ag", "8b", 0.1386, 0.1679, 0], ["Ge", "4a", 0, 0.355, 0.4977], ["Te", "8b", 0.1633, 0.1932, 0.3988], ["S", "4a", 0, 0.3616, 0.8517]], "relaxed_in": "r²SCAN+rVV10", "starting_structure": "a calculated one from the Alexandria database"}, "ground_state": {"method": "r²SCAN+rVV10", "program": "our DFT code", "energy_above_hull_meV_per_atom": 59, "magnetic_order": "none"}, "notes_on_the_results": {"notes": ["Charges from +1 to −1 were calculated, in a supercell of 48 atoms whose images lie 10.0 Å apart. There, at one mean-value k-point, away from Γ, VASP relaxed ten defect structures with PBEsol, and then, with r²SCAN+rVV10, the best at each charge that the defect held. A relaxation stops, often at its first step in the second functional, once it is predicted to gain under 4 meV more in the first or 8 meV in the second, and that gain is counted. One that runs out of steps may have up to 50 meV left. The size correction (after Kumagai and Oba) uses a static permittivity of 12.4 to 16.2 by axis, from our DFT code's perturbation theory with r²SCAN. That functional gives this crystal a direct gap of only 0.48 eV, so the permittivity is a rough one, from a coarse k-mesh that avoids the points of high symmetry.", "Aligned by the mean electrostatic potential, HSE06's valence-band top lies 0.29 eV below r²SCAN+rVV10's, and its conduction-band bottom 0.16 eV above r²SCAN+rVV10's, whose gap is 0.23 eV with the supercell's settings. These values leave out spin–orbit coupling, which narrows the ground state's gap by 0.03 eV. Unless it is said below, a deep level stays put while those edges move, so its depth changes by that edge's shift.", "At a charge of −1, it has 2 S at 2.64 to 2.78 Å and 2 Te at 2.83 Å, where Ge had 2 S at 2.31 to 2.42 Å and 2 Te at 2.54 Å, and lies 0.6 Å off the site, and one S atom has moved 0.8 Å away from the defect's site.", "These energies put the crystal 59 meV per atom above its competing phases of other formulas, so it is taken as level with them, which narrows the chemical potentials' range or fixes them.", "The charge +1 would be stable if its energy weren't taken to move with the valence-band top from r²SCAN to HSE06. In our runs HSE06 gave about two thirds of such defects a positive charge, so any level near that band may be wrong, and +1 may be stable. The hole at a charge of 0 may then be deep, so that charge's energy and levels aren't settled. That charge may be the lowest in mid-gap, so the energy there isn't settled.", "These numbers aren't settled, and are only for information. The charges that came out stable are 0 and −1. With the Fermi level at the valence-band top, the formation energy came out at 0.83 eV at a charge of 0. Counted from the valence-band top, the runs put the level (0/−1) at 0.05 eV. In mid-gap the formation energy came out at 0.55 eV.", "With the Fermi level at the valence-band top, the formation energy is 1.05 eV at a charge of +1. By these runs that charge is never stable, and in a larger cell the defect may not keep it.", "No growth is in equilibrium with so unstable a crystal. Its own atoms' chemical potentials are on average 0.06 eV higher than those that are used, and one element's may be many times that, which would shift the formation energies, but not the levels. The supercell's shape and volume were held, and the strain around this Sb reaches its images, so the formation energies may be too high or too low."], "on_the_method": {"known_error": "Twenty donors' levels were 0.15 eV from measured ones on average, but the seven deeper than 0.1 eV were 0.4 off and the worst 1.4; formation energies were 0.5 eV off for Schottky and Frenkel pairs, nearly all in halides, and a like calculation of neutral oxygen vacancies was 0.8 eV off."}}, "run_times": {"this_property": ["Our DFT code, r²SCAN single point, 2 runs (12 atoms): 17 s (36 k-points) and 28 s (120 k-points) on 4 vCPUs (AMD EPYC).", "Our DFT code, r²SCAN single point with band energies, 2 runs (12 atoms, 72 k-points): 29 s (bands at 22 k-points) and 3.0 min (bands at 86 k-points) on 4 vCPUs (AMD EPYC).", "Our DFT code, HSE06 single point with band energies, 2 runs (12 atoms, 48 k-points): 3.8 min (bands at 4 k-points) and 3.8 min (bands at 5 k-points) on 16 vCPUs (AMD EPYC).", "Our DFT code, HSE06 single point (12 atoms, 48 k-points): 2.4 min on 16 vCPUs (AMD EPYC).", "Our DFT code, r²SCAN single point with band energies (12 atoms, 64 k-points, bands at 4 k-points): 19 s on 4 vCPUs (AMD EPYC).", "Our DFT code, r²SCAN DFPT permittivity and Born charges with their ground state (12 atoms, 36 k-points): 4.6 min on 16 vCPUs (AMD EPYC).", "Our DFT code, r²SCAN DFPT Γ-point phonons with their ground state (12 atoms, 36 k-points): 36 min on 16 vCPUs (AMD EPYC).", "pydefect, finite-size charge corrections, 10 runs: 2 to 3 s each on 4 vCPUs, summing to 28 s.", "Its runs, timed or not, include those on the perfect crystal, and any on an element, but not those behind its hull of competing phases."]}}